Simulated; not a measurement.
{"formula": "C14H19NO4", "space_group": "P2_1", "property": "orbital make-up of the electronic states", "method": {"name": "r²SCAN+rVV10, with Löwdin's projections of the states", "program": "our DFT code", "known_error": "In our tests on 61 crystals, our DFT code and VASP agreed within 0.05 eV on a centre and 1 point on a share nine times in ten, but another choice of orbitals often changes a share by 10 to 60% of itself, and typically moves a centre by 0.1 eV, or by 0.3 for an early metal's d and 0.7 for a metal's p."}, "notes": ["Our DFT code projects the states on free atoms' orbitals, made orthogonal by Löwdin's method, and our own script averages over energy, so counts and shares are approximate.", "A shell's centre is the mean energy of the middle 80% of its filled states, over all its element's atoms, and its marks are the means around their 10% and 90% points. Its count includes its share of the bonds, so a formally empty shell has one too.", "Energies are from the valence-band top, and states are counted down to −12 eV. A shell may have gaps between its marks, so its centre is a mean and needn't be a level. Weight in a distant band can pull a mark far out, and the centre too.", "The shares of the highest filled and the lowest empty state are means over any states that are degenerate with them. Those within 0.3 eV can differ, since a flatter band nearby can outweigh that state.", "The rest of the states lies in shells that aren't named, such as most elements' outer s, or in no orbital, as between the atoms.", "The remaining notes are on the crystal's structure and ground state.", "In a crystal of molecules, the gap in r²SCAN+rVV10 was typically 35 to 45% narrower than by G₀W₀ in our tests."], "caution": "Some of these results are doubtful; see the notes after them.", "structure": {"cell": {"a": 8.412, "b": 8.421, "c": 9.46, "beta": 99.58}, "sites": [["C", "2a", 0.0227, 0, 0.4621], ["C", "2a", 0.0523, 0.0933, 0.3313], ["C", "2a", 0.1181, 0.9239, 0.0142], ["C", "2a", 0.1488, 0.4369, 0.5686], ["C", "2a", 0.1692, 0.0663, 0.1092], ["C", "2a", 0.1906, 0.3208, 0.6736], ["C", "2a", 0.2647, 0.4938, 0.4921], ["C", "2a", 0.3299, 0.4033, 0.1248], ["C", "2a", 0.3453, 0.1047, 0.0999], ["C", "2a", 0.3462, 0.2598, 0.6982], ["C", "2a", 0.4128, 0.2507, 0.1848], ["C", "2a", 0.4216, 0.4354, 0.5194], ["C", "2a", 0.4064, 0.7593, 0.8151], ["C", "2a", 0.4618, 0.3172, 0.6216], ["H", "2a", 0.033, 0.0839, 0.5518], ["H", "2a", 0.0631, 0.8622, 0.8192], ["H", "2a", 0.0896, 0.1653, 0.0723], ["H", "2a", 0.1083, 0.8113, 0.5656], ["H", "2a", 0.1014, 0.2769, 0.735], ["H", "2a", 0.1907, 0.9157, 0.2897], ["H", "2a", 0.2021, 0.4059, 0.1326], ["H", "2a", 0.2306, 0.5834, 0.4102], ["H", "2a", 0.3413, 0.419, 0.012], ["H", "2a", 0.3543, 0.1211, -0.0132], ["H", "2a", 0.3846, 0.5069, 0.1835], ["H", "2a", 0.3772, 0.1667, 0.7771], ["H", "2a", 0.3932, 0.2356, 0.2958], ["H", "2a", 0.345, 0.6522, 0.7692], ["H", "2a", 0.3527, 0.8608, 0.7528], ["H", "2a", 0.3818, 0.7716, 0.9247], ["H", "2a", 0.4189, 0.0009, 0.1375], ["H", "2a", 0.4171, 0.7687, 0.3593], ["H", "2a", 0.5124, 0.4798, 0.4604], ["O", "2a", 0.0185, 0.7222, 0.6976], ["O", "2a", 0.0917, 0.9607, 0.8764], ["O", "2a", 0.1085, 0.7905, 0.0612], ["O", "2a", 0.1393, 0.8781, 0.4894], ["N", "2a", 0.1493, 0.0237, 0.2534]], "relaxed_in": "r²SCAN+rVV10", "starting_structure": "a measured one from the Crystallography Open Database"}, "values": {"filled_shells": {"C 2p": {"electrons_per_atom": 2.8, "centre_eV": -4.14, "lower_mark_eV": -8.4, "upper_mark_eV": -0.8}, "H 1s": {"electrons_per_atom": 0.7, "centre_eV": -4.87, "lower_mark_eV": -10.1, "upper_mark_eV": -1.8}, "O 2p": {"electrons_per_atom": 4.7, "centre_eV": -3.43, "lower_mark_eV": -7.6, "upper_mark_eV": -0.6}, "N 2p": {"electrons_per_atom": 3.7, "centre_eV": -5.25, "lower_mark_eV": -9.6, "upper_mark_eV": -0.7}}, "shares_within_0.3_eV_of_the_valence_band_top_percent": {"C 2p": 72, "O 2p": 22, "N 2p": 3, "H 1s": 2, "the rest": 2}, "shares_within_0.3_eV_of_the_conduction_band_bottom_percent": {"C 2p": 81, "O 2p": 6, "N 2p": 4, "H 1s": 2, "the rest": 7}, "shares_of_the_highest_filled_state_percent": {"C 2p": 78, "O 2p": 17, "H 1s": 2, "N 2p": 1, "the rest": 2}, "shares_of_the_lowest_empty_state_percent": {"C 2p": 80, "O 2p": 6, "N 2p": 3, "H 1s": 2, "the rest": 8}}, "ground_state": {"method": "r²SCAN+rVV10", "program": "our DFT code", "energy_above_hull_meV_per_atom": 133, "magnetic_order": "none"}, "notes_on_the_results": {"notes": ["What a shell has below the lowest energy that is counted, as in the 2s bands of N, O and F, is left out, so its count can be short. That limit may run through a band here, so the marks and centres of H 1s may depend on it.", "The remaining notes are on the crystal's structure and ground state.", "Its volume ends 6% smaller than in the measured structure from which it began. The calculation leaves out thermal and zero-point expansion."]}, "run_times": {"this_property": ["Our DFT code, r²SCAN+rVV10 single point with density of states (76 atoms, 3×3×3 k-mesh, 294-point k-mesh for the density of states): 1.9 min on 16 vCPUs (AMD EPYC)."]}}